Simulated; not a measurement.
{"formula": "Zr5Sn3Si", "space_group": "P6_3/mcm", "property": "surface energy and work function", "of": {"face": "(1 0 -1 0)", "termination": "Sn, with Zr at 0.46 Å beneath it as cut"}, "method": {"name": "r²SCAN on a slab", "program": "dft", "known_error": "In our r²SCAN tests, work functions were 0.2 eV too low on average and up to 0.7 (37 faces of 16 crystals), and five elements' mean surface energies within 21% of measurement; compounds' are untested."}, "notes": ["The surface stress is rough: in our test on one face of a metal, it went from 0.8 to 1.9 N/m with the mesh and the thickness.", "The cut breaks 23.5 Zr–Sn (3.02 to 3.04 Å), 15.7 Zr–Zr (3.59 Å) and 7.8 Sn–Sn (3.46 Å) bonds per nm², for the two new faces together.", "The slab is bare and stoichiometric. A learned potential (PET-OMat) chose its cut and starting positions, from which r²SCAN relaxed it. A reconstruction may have been missed, and no other thickness was tried.", "The values leave out spin–orbit coupling."], "values": {"surface_energy_J_per_m2": 1.48, "work_function_eV": 4.31, "tensile_surface_stress_averaged_over_directions_N_per_m": 2.6, "outer_atoms_move_out_from_slab_middle_A": {"Sn": 0.03}}, "structure": {"cell": {"a": 8.677, "c": 5.875}, "sites": [["Zr", "4d", "1/3", "2/3", 0], ["Zr", "6g", 0.2575, 0, 0.25], ["Sn", "6g", 0.6051, 0, 0.25], ["Si", "2b", 0, 0, 0]], "relaxed_in": "r²SCAN", "starting_structure": "a calculated one from the Materials Project", "slab": {"atoms": 36, "thickness_A": 15.0, "surface_cell": {"a": 5.88, "b": 8.68, "gamma": 90.0}}}, "ground_state": {"method": "r²SCAN", "program": "dft", "energy_above_hull_meV_per_atom": 0, "magnetic_order": "none"}, "run_times": {"this_property": ["The learned potential PET-OMat, first guess at the structure, which DFT may not use (18 atoms): 9 s on 4 vCPUs (Intel Xeon).", "The learned potential PET-OMat, screening and relaxations of candidate slabs, 4 runs: from 54 s (at most 112 atoms, 1 face) to 4.2 min (at most 112 atoms, 11 faces) on 16 vCPUs, summing to 8.2 min.", "r²SCAN relaxation in a fixed cell, 6 runs (cell with vacuum): from 32 s (36 atoms, 25 k-points, 5 steps) to 5.3 min (108 atoms, 12 k-points, 8 steps) on 16 vCPUs (AMD EPYC), summing to 13 min.", "r²SCAN single point, 11 runs: from 21 s (18 atoms, 588 k-points) to 4.4 min (108 atoms, 24 k-points, cell with vacuum) on 16 vCPUs (AMD EPYC), summing to 17 min.", "Together these used 10 vCPU-hours.", "These runs were for 6 cuts of its faces together."]}}